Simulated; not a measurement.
{"material": "amorphous SiO₂/largely crystalline HfO₂ with an oxide layer of 50% P and 50% Yb, at 3.6×10¹⁴ cations/cm²", "family": "thinner and thicker dipole layers between amorphous silica and largely crystalline hafnia", "design": {"dopant": "P", "codopant": "Yb", "share": 50, "cations": 4}, "added_cations_1e14_per_cm2": {"P": 1.81, "Yb": 1.81}, "method": "Learned potentials made this structure. NEP89 quenched the two films, and PET-MAD relaxed them, and then, with every mass set to 25 u, melted the middle of the stack at 5000 K, held it at 3200 K for 4.5 ps, cooled it to 1400 K in 9 ps and then to 100 K, and relaxed it. r²SCAN in VASP at 420 eV (PAW, Γ point, dipole correction) then relaxed it for up to 12 steps, towards 0.12 eV/Å. Atoms tagged 0 stayed where the potentials put them, and those tagged 2 moved as one body. A threshold shift is the vacuum step of a blank, which is the same stack with a layer of HfO₂, less this stack's. The learned potential is poor for open 4f shells, so it melted Lu in place of Yb, and only the DFT relaxation tells the two apart. There Yb is trivalent, with its 4f electrons held in the core, so their levels are left out of the gap. In trials with P alone, at eight cations a cell, no chain of bonds joined the silica to the hafnia in 3 of 16 cells. The shift of such a cell is that of two separate faces with the oxide between them, and not of a bonded gate stack. Our DFT code has no PAW file of Eu, Gd or Yb with 4f in the core, so VASP calculated these cells. The undoped ones are our DFT code's. The blank's layer has as many cations as this one. What HSE06 adds to the blank is taken from a blank with eight. No cell was tested for whether bonds still join the silica to the hafnia.", "check_against_measurements": "At this dose the method failed its check. With La, Al and Y, mean shifts from the blank were 0.165 V off, where predicting no shift gives 0.166, though the three came out in the measured order. From the stack with no layer, which wasn't the check's zero, they were 0.05 V off. The measured values were interpolated or scaled from other doses, and the other elements and quantities are unchecked at this one. No measured shift was compared for P. No measured shift was compared for Yb.", "limits": "There is no silicon channel, gate metal or fixed charge, and the layer was put at the interface by hand. The potentials have no explicit long-range electrostatics. PET-MAD's energies favour large dipoles more than r²SCAN's do, so it probably exaggerates differences between layers. The slab's free faces can set its gap. The melt's height is fixed by an assumed volume for each oxide, which the added thickness mostly repeats.", "note": "This is one small glass. Its step scatters from glass to glass by 0.6 to 1.2 V, depending on the layer, so only the mean of many is a prediction. A state's shares are of its weight inside VASP's PAW spheres, and another division would give other shares.", "zero_of_the_shifts": "The blank only adds HfO₂ to HfO₂, which should shift nothing, yet its vacuum step lies 0.21 ± 0.05 V from that of the stack with no layer, for an unknown cause. So the zero of these shifts is unsure by about that much, and those from the blank were mostly more negative than the measured ones. This layer's mean shift is negative from the blank and positive from the stack with no layer, so the calculation doesn't show which way it moves a threshold.", "threshold_shift_of_all_cells_V": {"mean": -0.205, "standard_error": 0.078, "cells": 126, "mean_from_the_stack_with_no_layer": 0.014}, "r2SCAN": {"vacuum_step_hafnia_less_silica_eV": 0.27, "slab_gap_eV": 2.472, "highest_filled_state_shares": {"O": 0.95, "Si": 0.0, "Hf": 0.05, "P": 0.0, "Yb": 0.0}, "lowest_empty_state_shares": {"O": 0.61, "Si": 0.39, "Hf": 0.0, "P": 0.0, "Yb": 0.01}, "threshold_shift_V": -0.934, "largest_force_left_eV_per_angstrom": 0.229, "dopants": {"P": {"effective_coordination_number": 3.98, "oxygen_bond_angstrom": 1.538, "share_of_its_oxygens_on_Si": 0.12, "share_of_its_oxygens_on_Hf": 0.88}, "Yb": {"effective_coordination_number": 4.31, "oxygen_bond_angstrom": 2.156, "share_of_its_oxygens_on_Si": 0.7, "share_of_its_oxygens_on_Hf": 0.7}}, "Si_O_Si_bridges": 39, "oxygens_on_one_Si": 17, "O_O_bonds": 0}, "structure_from_the_learned_potentials": {"cell_angstrom": [10.5, 10.5, 28.0], "elements": "O Si Si O Si Si O O O O O O O O Si Si O Si O O Si O Si O O O O O O O O O Si Si Si Si O Si O O O O O O O O O Si Si Si O O Si O Si Si Si O O Si O Si O O O O O O O O Si O O O O Hf O Hf Hf O O Hf O O Hf O O O O O O O O O Hf O O O O Hf Hf O Hf Hf Hf O O Hf O Hf O O Hf Hf Hf O Hf O Hf Hf O Hf O O O O O O O O O O O O Hf O O Hf O O Hf Hf O O O P O O Yb O O O Yb P O O", "tags": "001111010100100111101010100001111000001110011111100001000101111000001001212112212111211222221112121212211222212222211212111111122121111222211212111111111111", "positions_angstrom": [[3.792, 8.636, 7.609], [7.759, 6.128, 5.876], [9.839, 1.396, 9.506], [7.859, 9.519, 11.849], [0.076, 8.784, 8.982], [1.287, 7.765, 11.603], [2.529, 9.743, 5.68], [3.965, 4.979, 9.748], [0.84, 8.974, 7.483], [9.654, 7.409, 8.942], [9.82, 1.981, 8.011], [0.315, 0.647, 5.991], [1.17, 8.6, 10.177], [5.934, 2.507, 5.585], [5.158, 8.145, 8.35], [6.599, 0.054, 11.768], [8.682, 2.195, 10.322], [3.219, 1.192, 8.883], [2.914, 0.403, 14.728], [5.305, 6.587, 7.968], [1.904, 2.323, 11.203], [7.894, 6.068, 7.487], [3.236, 5.187, 11.189], [7.062, 10.428, 5.54], [6.439, 3.084, 9.549], [6.581, 5.103, 5.427], [7.075, 1.338, 7.737], [5.059, 8.904, 5.302], [7.426, 7.683, 5.467], [4.929, 8.304, 9.915], [2.252, 8.514, 12.699], [6.313, 0.505, 10.196], [7.807, 3.603, 10.293], [0.003, 4.905, 6.014], [1.467, 10.311, 6.764], [2.9, 5.617, 5.809], [6.392, 8.9, 7.607], [5.436, 4.038, 5.893], [1.436, 2.432, 14.928], [2.216, 6.459, 11.182], [6.95, 1.471, 12.538], [0.161, 3.307, 5.861], [8.515, 2.015, 5.688], [4.422, 5.552, 12.227], [1.9, 1.506, 12.548], [0.676, 1.951, 10.25], [3.884, 2.806, 13.987], [7.407, 1.926, 14.011], [6.161, 1.579, 9.029], [7.073, 1.446, 6.119], [10.377, 5.223, 7.613], [4.625, 1.343, 8.317], [3.629, 8.592, 5.973], [8.696, 4.797, 9.582], [6.535, 8.962, 5.968], [9.963, 1.967, 6.391], [4.356, 5.309, 8.232], [2.289, 3.867, 11.392], [9.2, 5.596, 5.293], [2.6, 1.843, 13.979], [3.148, 1.607, 10.367], [4.73, 6.73, 15.922], [9.849, 10.25, 9.345], [1.372, 5.433, 5.341], [4.016, 4.548, 5.222], [2.956, 5.472, 7.434], [5.168, 4.098, 7.508], [2.117, 0.875, 7.838], [7.414, 3.562, 14.251], [3.246, 7.139, 5.401], [9.157, 5.873, 8.466], [7.324, 4.262, 11.658], [4.292, 7.42, 22.778], [8.336, 1.108, 18.672], [0.794, 10.234, 22.734], [6.022, 8.87, 18.279], [7.863, 8.862, 19.061], [0.794, 3.614, 21.244], [4.294, 8.866, 21.256], [9.939, 5.75, 16.368], [6.046, 5.029, 20.762], [8.445, 7.895, 12.862], [8.728, 3.093, 16.722], [5.714, 7.741, 16.71], [4.293, 3.613, 21.246], [8.644, 10.474, 16.444], [0.968, 7.448, 15.437], [6.046, 10.279, 20.772], [0.793, 4.979, 22.719], [7.791, 10.233, 22.733], [7.796, 4.98, 22.719], [2.544, 5.028, 20.763], [7.783, 3.657, 19.156], [8.819, 9.111, 14.393], [2.644, 9.866, 18.682], [7.791, 2.176, 22.774], [8.913, 1.173, 14.241], [7.791, 7.42, 22.777], [3.029, 1.132, 18.059], [6.043, 6.275, 22.349], [8.251, 4.9, 15.789], [4.292, 2.174, 22.777], [0.794, 8.867, 21.259], [2.235, 8.929, 14.845], [7.036, 1.497, 17.085], [2.544, 2.499, 20.961], [9.544, 7.753, 20.967], [7.793, 8.866, 21.258], [9.542, 10.279, 20.777], [6.125, 4.564, 18.581], [6.043, 7.752, 20.966], [2.543, 10.28, 20.774], [9.543, 6.274, 22.349], [9.542, 1.032, 22.358], [2.543, 6.275, 22.349], [8.072, 6.124, 14.091], [9.555, 2.734, 18.518], [0.793, 2.176, 22.773], [9.537, 9.87, 18.449], [6.043, 1.028, 22.355], [3.792, 7.682, 14.973], [6.412, 5.284, 13.078], [2.179, 9.563, 16.768], [2.514, 3.427, 16.979], [5.796, 0.115, 17.611], [6.522, 1.307, 15.182], [0.214, 1.132, 17.833], [9.542, 2.5, 20.963], [4.297, 10.232, 22.73], [4.028, 5.696, 17.011], [4.294, 4.979, 22.719], [4.23, 8.725, 19.122], [7.121, 5.571, 17.205], [0.799, 9.227, 19.19], [1.749, 1.272, 16.537], [9.544, 5.028, 20.761], [6.042, 2.5, 20.962], [7.792, 3.615, 21.244], [2.544, 7.754, 20.966], [4.228, 4.1, 19.149], [2.427, 4.756, 18.416], [2.543, 1.03, 22.356], [6.56, 7.15, 12.364], [0.793, 7.42, 22.778], [9.922, 8.101, 17.292], [0.307, 6.981, 16.756], [0.768, 3.718, 19.074], [0.334, 10.356, 15.163], [4.281, 3.742, 15.829], [1.362, 6.452, 17.754], [10.277, 7.494, 12.135], [5.384, 5.546, 14.924], [4.582, 8.022, 11.934], [9.32, 10.398, 15.054], [5.829, 3.116, 17.189], [5.289, 9.877, 12.382]]}, "structure_after_r2SCAN": {"cell_angstrom": [10.5, 10.5, 28.0], "elements": "O Si Si O Si Si O O O O O O O O Si Si O Si O O Si O Si O O O O O O O O O Si Si Si Si O Si O O O O O O O O O Si Si Si O O Si O Si Si Si O O Si O Si O O O O O O O O Si O O O O Hf O Hf Hf O O Hf O O Hf O O O O O O O O O Hf O O O O Hf Hf O Hf Hf Hf O O Hf O Hf O O Hf Hf Hf O Hf O Hf Hf O Hf O O O O O O O O O O O O Hf O O Hf O O Hf Hf O O O P O O Yb O O O Yb P O O", "tags": "001111010100100111101010100001111000001110011111100001000101111000001001212112212111211222221112121212211222212222211212111111122121111222211212111111111111", "positions_angstrom": [[3.792, 8.636, 7.609], [7.759, 6.128, 5.876], [9.851, 1.384, 9.501], [7.838, 9.408, 11.786], [0.075, 8.772, 8.984], [1.249, 7.69, 11.602], [2.529, 9.743, 5.68], [3.973, 4.986, 9.742], [0.84, 8.974, 7.483], [9.643, 7.408, 8.924], [9.82, 1.981, 8.011], [0.315, 0.647, 5.991], [1.153, 8.548, 10.183], [5.934, 2.507, 5.585], [5.158, 8.145, 8.35], [6.6, -0.034, 11.719], [8.709, 2.191, 10.329], [3.231, 1.1, 8.905], [2.821, 0.359, 14.744], [5.305, 6.587, 7.968], [1.913, 2.216, 11.201], [7.894, 6.068, 7.487], [3.216, 5.126, 11.18], [7.062, 10.428, 5.54], [6.453, 3.062, 9.555], [6.581, 5.103, 5.427], [7.075, 1.338, 7.737], [5.059, 8.904, 5.302], [7.426, 7.683, 5.467], [4.912, 8.291, 9.914], [2.219, 8.435, 12.693], [6.332, 0.45, 10.151], [7.821, 3.589, 10.3], [0.003, 4.905, 6.014], [1.467, 10.311, 6.764], [2.9, 5.617, 5.809], [6.392, 8.9, 7.607], [5.436, 4.038, 5.893], [1.235, 2.289, 15.029], [2.154, 6.366, 11.177], [6.943, 1.38, 12.495], [0.161, 3.307, 5.861], [8.515, 2.015, 5.688], [4.386, 5.488, 12.232], [1.721, 1.494, 12.586], [0.717, 1.923, 10.184], [3.67, 2.785, 14.01], [7.387, 1.798, 13.984], [6.161, 1.563, 9.03], [7.073, 1.446, 6.119], [10.377, 5.223, 7.613], [4.625, 1.343, 8.317], [3.629, 8.592, 5.973], [8.697, 4.792, 9.58], [6.535, 8.962, 5.968], [9.963, 1.967, 6.391], [4.356, 5.309, 8.232], [2.349, 3.752, 11.318], [9.2, 5.596, 5.293], [2.402, 1.798, 14.036], [3.133, 1.365, 10.432], [4.678, 6.637, 15.915], [9.854, 10.237, 9.341], [1.372, 5.433, 5.341], [4.016, 4.548, 5.222], [2.956, 5.472, 7.434], [5.168, 4.098, 7.508], [2.117, 0.875, 7.838], [7.373, 3.439, 14.226], [3.246, 7.139, 5.401], [9.157, 5.873, 8.466], [7.326, 4.244, 11.659], [4.288, 7.21, 22.73], [8.339, 0.935, 18.618], [0.791, 10.024, 22.685], [6.027, 8.728, 18.307], [7.879, 8.684, 19.03], [0.79, 3.404, 21.195], [4.291, 8.656, 21.208], [9.93, 5.613, 16.291], [6.043, 4.819, 20.713], [8.382, 7.784, 12.824], [8.721, 2.945, 16.696], [5.684, 7.57, 16.773], [4.29, 3.403, 21.197], [8.674, 10.341, 16.399], [1.028, 7.286, 15.445], [6.042, 10.069, 20.723], [0.79, 4.769, 22.67], [7.788, 10.023, 22.684], [7.792, 4.77, 22.67], [2.541, 4.818, 20.714], [7.776, 3.46, 19.118], [8.597, 8.97, 14.365], [2.627, 9.668, 18.673], [7.788, 1.966, 22.726], [8.873, 1.013, 14.198], [7.788, 7.21, 22.728], [3.034, 0.959, 18.178], [6.039, 6.065, 22.3], [8.27, 4.731, 15.748], [4.288, 1.964, 22.728], [0.79, 8.657, 21.21], [2.175, 8.859, 14.859], [7.036, 1.331, 17.052], [2.541, 2.289, 20.912], [9.54, 7.543, 20.918], [7.79, 8.656, 21.208], [9.539, 10.069, 20.728], [6.139, 4.38, 18.556], [6.039, 7.542, 20.917], [2.54, 10.07, 20.725], [9.539, 6.064, 22.3], [9.538, 0.822, 22.309], [2.54, 6.065, 22.3], [8.052, 6.006, 14.033], [9.547, 2.557, 18.487], [0.79, 1.966, 22.724], [9.54, 9.693, 18.405], [6.04, 0.818, 22.306], [3.779, 7.638, 14.98], [6.382, 5.229, 13.081], [2.126, 9.494, 16.747], [2.609, 3.22, 16.959], [5.818, -0.063, 17.567], [6.484, 1.194, 15.15], [0.214, 0.965, 17.802], [9.539, 2.29, 20.914], [4.294, 10.022, 22.682], [3.957, 5.555, 16.944], [4.291, 4.769, 22.67], [4.222, 8.55, 19.092], [7.112, 5.356, 17.139], [0.779, 9.042, 19.155], [1.816, 1.196, 16.632], [9.541, 4.818, 20.712], [6.038, 2.29, 20.913], [7.789, 3.405, 21.195], [2.541, 7.544, 20.918], [4.238, 3.945, 19.102], [2.434, 4.564, 18.394], [2.54, 0.82, 22.307], [6.494, 7.088, 12.366], [0.79, 7.21, 22.729], [9.935, 7.939, 17.247], [0.314, 6.811, 16.727], [0.788, 3.51, 19.014], [0.261, 10.048, 14.946], [4.329, 3.65, 15.782], [1.325, 6.239, 17.74], [10.234, 7.424, 12.12], [5.359, 5.482, 14.892], [4.527, 7.961, 11.943], [9.264, 10.21, 14.979], [5.823, 2.934, 17.186], [5.267, 9.817, 12.315]]}, "run_times": ["melt and quench of 2 cells with the learned potential PET-MAD, 64 runs (156 atoms): 1,892 to 5,159 s each on 4 vCPUs (AMD EPYC, Intel Xeon).", "r²SCAN relaxation in VASP, 128 runs (156 atoms): 728 to 9,802 s each on 16 vCPUs (AMD EPYC, Intel Xeon).", "HSE06 single point in VASP, 4 runs (156 atoms): 1,035 to 1,265 s each on 16 vCPUs (AMD EPYC, Intel Xeon)."]}